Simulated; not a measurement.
{"formula": "KGd2AgS4", "space_group": "Cmcm", "property": "magnetic ordering temperature, exchange couplings and magnons", "method": {"name": "r²SCAN fit to collinear orders' energies, with a classical Monte Carlo", "program": "The DFT code and UppASD 6.0.2", "known_error": "Our tests had too few crystals with such spins to give its error."}, "notes": ["The couplings are from the energies of collinear orders, with the relaxed crystal held. 17 runs were made, in cells of up to 32 atoms. The k-meshes have 12 to 24 points.", "The magnons are from linear spin-wave theory without anisotropy.", "The Curie–Weiss temperature is much rougher than an ordering temperature, and can have the wrong sign where couplings compete.", "A coupling's neighbours are the number of such pairs that an atom of its first site has, on average.", "With the same couplings, quantum spins S would have mean-field and Curie–Weiss temperatures (S + 1)/S times as large as these classical ones.", "The model leaves out the spins' dipolar energy, which matters where they order at a few kelvin.", "The remaining notes are on the crystal's structure and ground state.", "The gap in r²SCAN is typically 20 to 30% too narrow, by our tests.", "r²SCAN can choose the wrong magnetic order, or give one to a crystal that really has none."], "caution": "Some of these results are doubtful; see the notes after them.", "structure": {"cell": {"a": 4.075, "b": 13.537, "c": 14.222}, "sites": [["K", "4c", 0, 0.1156, 0.25], ["Ag", "4c", 0, 0.8368, 0.25], ["Gd", "8f", 0, 0.3679, 0.065], ["S", "4a", 0, 0, 0], ["S", "4c", 0, 0.4434, 0.25], ["S", "8f", 0, 0.2649, 0.6034]], "relaxed_in": "r²SCAN", "starting_structure": "a calculated one, made by putting other elements into a structure from the Materials Project or the Crystallography Open Database and relaxing it with the learned potential PET-OMat"}, "values": {"neel_temperature_K": 6.1, "mean_field_temperature_K": 11, "curie_weiss_temperature_K": -16, "model_keeps_the_order": true, "magnon_bandwidth_meV": 0.97, "fastest_magnon_speed_km_per_s": 0.48, "slowest_magnon_speed_km_per_s": 0.13, "mean_spins_with_what_they_induce_μB": {"Gd": 7.0}, "chief_couplings": [{"pair": "Gd–Gd", "distance_Å": 4.07, "neighbours": 2, "spins": "parallel", "J_meV": -0.25}, {"pair": "Gd–Gd", "distance_Å": 4.21, "neighbours": 2, "spins": "opposed", "J_meV": -1.04}, {"pair": "Gd–Gd", "distance_Å": 5.26, "neighbours": 1, "spins": "opposed", "J_meV": -0.11}, {"pair": "Gd–Gd", "distance_Å": 5.73, "neighbours": 2, "spins": "opposed", "J_meV": -0.6}, {"pair": "Gd–Gd", "distance_Å": 6.66, "neighbours": 2, "spins": "opposed", "J_meV": -0.05}, {"pair": "Gd–Gd", "distance_Å": 7.07, "neighbours": 4, "spins": "parallel", "J_meV": 0.01}, {"pair": "Gd–Gd", "distance_Å": 8.06, "neighbours": 4, "spins": "parallel", "J_meV": -0.04}]}, "ground_state": {"method": "r²SCAN", "program": "dft", "energy_above_hull_meV_per_atom": 9, "magnetic_order": "antiferromagnetic"}, "notes_on_the_results": {"notes": ["They are fitted to E = −Σ J e·e over pairs of unit vectors, so a positive J favours parallel spins. There are 9 couplings, out to 8.1 Å, which take in those of longer bonds. Of the couplings, 2 are too small to tell from none, and taken as none. The fit has no separate term for one bond within that reach, at 7.14 Å, so its coupling is either missing or taken in by others. The model lacks a coupling between spins two steps apart along a row of neighbours, at 8.1 Å, which no order in a merely doubled cell can show. The fit misses the energies by 0.00 meV per spin, where those energies span 3.5 meV per spin.", "All of one atom's couplings add up to: Gd +2.88 meV. In such a sum each counts as positive where it favours this order. In the model, parallel spins lie 3.5 meV per spin above this order, with the structure held.", "In the model this order is stable against every small turn, so no spiral, canting or other order lies lower. But the coupling that the model lacks, two steps along a row, can turn such an order into a spiral, and usually lowers the ordering temperature. So a spiral isn't ruled out for the crystal."]}, "run_times": {"this_property": ["r²SCAN single point, 9 runs (spin-polarised): from 20 s (16 atoms, 24 k-points) to 96 s (32 atoms, 12 k-points) on 4 vCPUs (Intel Xeon), summing to 8.8 min.", "r²SCAN single point, 8 runs (32 atoms, spin-polarised): from 22 s (12 k-points) to 42 s (24 k-points) on 16 vCPUs (Intel Xeon), summing to 3.7 min.", "UppASD, classical Heisenberg Monte Carlo temperature scan with the model's ground state and spin waves (4 spins and 34 couplings per cell, supercells of some thousands of spins): 55 s on 16 vCPUs (AMD EPYC).", "Together these used 1.8 vCPU-hours."]}}